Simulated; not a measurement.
{"formula": "MgCdTe2", "space_group": "R3m", "property": "point defect", "of": {"defect": "Cd on Mg's site"}, "method": {"name": "DD-RSH-CAM supercell at one k-point, with the atoms held where r²SCAN+rVV10 left them after a search in PBEsol, and corrected for its size", "program": "VASP 6.6.1, with our DFT code for the band gap and the permittivities, and pydefect 0.10.1 for the correction", "known_error": "This sort of defect wasn't checked systematically, but donors' levels deeper than 0.1 eV were 0.4 eV from measured ones on average, and anion vacancies' 0.2 eV."}, "notes": ["Charges from +2 to −2 were calculated, in a supercell of 48 atoms whose images lie 12.1 Å apart. There, at one mean-value k-point, away from Γ, VASP relaxed 15 defect structures with PBEsol, and then, with r²SCAN+rVV10, the best at each charge that the defect held. A relaxation stops, often at its first step in the second functional, once it is predicted to gain under 4 meV more in the first or 8 meV in the second, and that gain is counted. One that runs out of steps may have up to 50 meV left. The size correction (after Kumagai and Oba) uses a static permittivity of 8.6 to 8.7 by axis.", "An electron that might trap itself beside it wasn't sought. Only the nearest neighbours are listed, so longer bonds may be left out.", "The remaining notes are on the crystal's structure and ground state.", "The gap in r²SCAN+rVV10 is typically 20 to 30% too narrow, by our tests.", "With spin–orbit coupling a gap in r²SCAN+rVV10 is usually too narrow, so it needn't be nearer the real one than the gap without."], "values": {"host_band_gap_eV": 2.77, "stable_charges": [0], "transition_levels": []}, "structure": {"cell": {"a": 4.585, "c": 22.399}, "sites": [["Mg", "3a", 0, 0, 0], ["Cd", "3a", 0, 0, 0.4986], ["Te", "3a", 0, 0, 0.3725], ["Te", "3a", 0, 0, 0.8755]], "relaxed_in": "r²SCAN+rVV10", "starting_structure": "a calculated one from the Alexandria database"}, "ground_state": {"method": "r²SCAN+rVV10", "program": "our DFT code", "energy_above_hull_meV_per_atom": 2, "magnetic_order": "none"}, "notes_on_the_results": {"notes": ["VASP then ran DD-RSH-CAM on one of the defect's structures and on the perfect cell, with the atoms held. Those are the states that were stable in r²SCAN or might become so, and the hybrid hasn't tested any other charge. The valence-band top is the perfect cell's highest level, moved by r²SCAN's step from its k-point to the true top, and the gap of 2.8 eV is DD-RSH-CAM's by our DFT code. These values leave out spin–orbit coupling, which narrows the ground state's gap by 0.26 eV. DD-RSH-CAM's share of exact exchange falls from 100% at short range to 16% at long range, which is the inverse of the crystal's electronic permittivity, and is half way between at 0.4 Å.", "The defect is neutral at every Fermi level, with no level found in the gap. No positive state was found to be stable in the gap. No negative state was found to be stable in the gap.", "Counting from the valence-band top, the study from r²SCAN+rVV10's energies, in HSE06's gap of 2.2 eV, has no level in the gap.", "At a charge of 0, it has 4 Te at 2.81 Å, where Mg had 4 Te at 2.79 Å."]}, "run_times": {"this_property": ["Our DFT code, r²SCAN DFPT permittivity and Born charges with their ground state (4 atoms, 108 k-points, 500-point k-mesh for the density and further k-points of its own for the field's response): 60 s on 4 vCPUs (AMD EPYC).", "Our DFT code, RPA@r²SCAN dielectric matrix at one q-point with its ground state (4 atoms, 4 k-points, 1,220 empty bands, 150 eV screening cutoff): 10 s on 16 vCPUs (AMD EPYC).", "Our DFT code, DD-RSH-CAM single point (4 atoms, 64 k-points): 24 s on 16 vCPUs (AMD EPYC).", "Our DFT code, r²SCAN single point, 2 runs (4 atoms): 4 s (64 k-points) and 8 s (256 k-points) on 4 vCPUs (AMD EPYC).", "Our DFT code, r²SCAN single point with band energies, 3 runs (4 atoms): from 4 s (196 k-points, bands at 4 k-points) to 11 s (64 k-points, bands at 68 k-points) on 4 vCPUs (AMD EPYC), summing to 20 s.", "Our DFT code, HSE06 single point (4 atoms, 64 k-points): 15 s on 16 vCPUs (AMD EPYC).", "Our DFT code, r²SCAN DFPT Γ-point phonons, permittivity and Born charges with their ground state (4 atoms, 108 k-points, 500-point k-mesh for the density and further k-points of its own for the field's response): 48 s on 4 vCPUs (AMD EPYC).", "pydefect, finite-size charge corrections, 14 runs: 2 to 4 s each on 4 vCPUs (AMD EPYC), summing to 31 s.", "Its runs, timed or not, include those on the perfect crystal, and the semilocal search for the defect's structures."]}}